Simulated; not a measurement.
{"formula": "Na3In2(PO4)3", "space_group": "C2/c", "property": "spin–orbit splittings at the band edges", "method": {"name": "r²SCAN with spin–orbit coupling", "program": "dft", "known_error": "In our tests on 11 semiconductors with no atom heavier than tellurium, r²SCAN's split-off energies were typically 5% under the measured ones (in Carrier and Wei, arXiv:cond-mat/0403409), while its gaps are usually too narrow, and its spin splittings have had only one test against measurement (Sakano et al., arXiv:1205.3005)."}, "notes": ["The bands, and so the gap, were made self-consistent with spin–orbit coupling, with no atom moved.", "The crystal has an inversion, which with time reversal keeps every level twofold, so no band's spins are split.", "Coordinates of k are in the reciprocal axes of the conventional cell.", "The remaining notes are on the crystal's structure and ground state.", "The gap in r²SCAN is typically 20 to 30% too narrow, by our tests."], "caution": "The crystal's structure or ground state is in some doubt; see the notes after the results.", "structure": {"cell": {"a": 12.454, "b": 12.787, "c": 6.605, "beta": 114.15}, "sites": [["Na", "4a", 0, 0, 0], ["Na", "4e", 0, 0.2241, 0.25], ["Na", "4e", 0, 0.5171, 0.25], ["In", "8f", 0.2276, 0.3439, 0.1561], ["P", "4e", 0, 0.7738, 0.25], ["P", "8f", 0.2388, 0.3982, 0.634], ["O", "8f", 0.051, 0.2971, 0.9561], ["O", "8f", 0.0889, 0.1518, 0.7162], ["O", "8f", 0.1365, 0.0764, 0.3316], ["O", "8f", 0.1648, 0.4983, 0.6224], ["O", "8f", 0.1708, 0.3368, 0.4171], ["O", "8f", 0.2377, 0.3291, 0.8288]], "relaxed_in": "r²SCAN", "starting_structure": "a calculated one from the Materials Project"}, "values": {"r²SCAN_gap_without_the_coupling_eV": 4.23, "r²SCAN_gap_with_the_coupling_eV": 4.23, "valence_top_at": "near k = (0.08, 0, −0.42)", "conduction_bottom_at": "Γ", "valence_spin_splitting_meV": 0, "valence_spin_splitting_coefficient_α_eV_Å": 0, "conduction_spin_splitting_meV": 0, "conduction_spin_splitting_coefficient_α_eV_Å": 0}, "ground_state": {"method": "r²SCAN", "program": "dft", "energy_above_hull_meV_per_atom": 0, "magnetic_order": "none"}, "notes_on_the_results": {"notes": ["Without the coupling, neither edge is a threefold level that lies clear of the other bands, so no split-off energy is given.", "The remaining notes are on the crystal's structure and ground state.", "Learned potentials relaxed some other structures of this formula and put them higher, and DFT didn't calculate them, so one may still be lower."]}, "run_times": {"this_property": ["r²SCAN+SOC single point with band energies (40 atoms, 24 k-points, with a search for the band edges over many further k-points): 30 s on 16 vCPUs (AMD EPYC)."]}}